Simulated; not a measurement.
{"formula": "KCa2Fe4As4F2", "space_group": "I4/mmm", "property": "magnetic moments under pressure", "method": {"name": "r²SCAN, from cells of slightly less and more volume with the shape and atoms relaxed, at 0 K", "program": "dft", "known_error": "In our tests of r²SCAN on three strongly magnetic metals, the net moment's fall with pressure was within 12% of the measured one in two of them, but three times too small in YFe₂, and in 29 crystals whose d ln m/d ln V was 1 or more, another meta-GGA found no magnetic order in half, and typically differed by a factor of two in the rest."}, "notes": ["The remaining notes are on the crystal's structure and ground state.", "In square sheets of Fe in tetrahedra, r²SCAN gives moments that are too large, and often a gap. Real crystals with such sheets are mostly metals, with smaller moments or, as in FeSe and LiFeAs, no magnetic order.", "r²SCAN can give a metal moments that are too large, or that the real one lacks, and can choose the wrong order."], "caution": "The crystal's structure or ground state is in some doubt; see the notes after the results.", "structure": {"cell": {"a": 3.905, "c": 31.34}, "sites": [["K", "2a", 0, 0, 0], ["Ca", "4e", 0, 0, 0.2912], ["Fe", "8g", 0, 0.5, 0.1119], ["As", "4e", 0, 0, 0.1591], ["As", "4e", 0, 0, 0.4336], ["F", "4d", 0, 0.5, 0.25]], "relaxed_in": "r²SCAN", "starting_structure": "a calculated one from the Open Quantum Materials Database"}, "values": {"log_moment_slope_with_log_volume": 0.45, "hydrostatic_bulk_modulus_GPa": 50.4}, "ground_state": {"method": "r²SCAN", "program": "dft", "energy_above_hull_meV_per_atom": 18, "magnetic_order": "antiferromagnetic"}, "notes_on_the_results": {"notes": ["With 2% less and more volume (steps of 0.02 in ln V), and the shape and atoms relaxed, in the same magnetic order, the pressure changes by +1.06 and −0.96 GPa, which is a bulk modulus of 50.4 GPa. Each 1% of volume changes a by 0.25% and c by 0.51%.", "The integral of the spin density's size, which is 0.99 μB per atom, changes by −0.92% when squeezed and by +0.86% when stretched, so d ln m/d ln V is 0.45.", "The remaining notes are on the crystal's structure and ground state.", "In its magnetic order, a distortion strains the crystal by up to 1.5%, which is averaged out in the structure that is given."]}, "run_times": {"this_property": ["r²SCAN relaxation in a fixed cell, 6 runs (26 atoms, 243 k-points, spin-polarised): from 63 s (2 steps) to 2.1 min (4 steps) on 16 vCPUs (AMD EPYC), summing to 8.8 min."]}}